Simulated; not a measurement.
{"formula": "ZnCoTe3O8", "space_group": "C2", "property": "magnetic ground state among collinear orders", "method": {"name": "r²SCAN+U (U = 2.3 eV on Co)", "program": "dft", "known_error": "On oxides and halides with a U in our tests, it told rightly whether a magnet has a net moment or is an antiferromagnet in 158 of 184, missed measured ordered moments by 0.3 μB on average, and gave an order to 10 of 11 that really have none. Its competing phases and elements may have used any of our builds. Put on one zero, their energies agreed within 0.13 meV per atom in nine of ten, but about one magnetic run in fifty ended in another state."}, "notes": ["The moments are spins alone, and a site's is that within a sphere whose radius is about 0.4 of its atom's shortest bond.", "The values with spin–orbit coupling rest on a further run, with no atom moved and the spins started along c. All the others leave it out.", "In our tests on oxides, the gap in r²SCAN with a U missed measured ones by 0.5 eV on average, and was about as often too wide as too narrow."], "caution": "Some of these results are doubtful; see the notes after them.", "values": {"magnetic_order": "antiferromagnetic", "kind_of_order_is_decided_in_this_method": true, "net_moment_μB_per_formula_unit": 0.0, "site_moments_μB": {"Co": [2.58, -2.58]}, "with_spin_orbit": {"sizes_of_spin_moments_μB": {"Co": 2.58}}, "without_it_on_the_same_k_points": {"sizes_of_spin_moments_μB": {"Co": 2.58}}, "list_of_orders": [{"order": "the ground state's order (spins opposed in all of the Co–Co pairs at 3.60 Å, none at 5.91 Å and none at 9.66 Å)", "energy_meV_per_magnetic_atom": -11.8}, {"order": "spins opposed in all of the Co–Co pairs at 3.60 Å, none at 5.91 Å and all at 9.66 Å", "energy_meV_per_magnetic_atom": -11.8}, {"order": "spins opposed in all of the Co–Co pairs at 3.60 Å, all at 5.91 Å and all at 9.66 Å", "energy_meV_per_magnetic_atom": -9.1}, {"order": "spins opposed in all of the Co–Co pairs at 3.60 Å, all at 5.91 Å and none at 9.66 Å", "energy_meV_per_magnetic_atom": -9.1}, {"order": "parallel spins", "energy_meV_per_magnetic_atom": 0}]}, "structure": {"cell": {"a": 12.734, "b": 5.203, "c": 11.71, "beta": 99.25}, "sites": [["Zn", "4c", 0.2284, 0, 0.0956], ["Co", "4c", 0.2284, 0.5843, 0.5997], ["Te", "2a", 0, 0.651, 0], ["Te", "2b", 0, 0.9392, 0.5], ["Te", "4c", 0.1358, 0.5923, 0.306], ["Te", "4c", 0.1369, 0.9879, 0.8026], ["O", "4c", 0.0798, 0.7145, 0.6059], ["O", "4c", 0.0807, 0.8765, 0.1046], ["O", "4c", 0.113, 0.6774, 0.8888], ["O", "4c", 0.1142, 0.905, 0.3911], ["O", "4c", 0.1945, 0.4114, 0.4405], ["O", "4c", 0.2006, 0.1641, 0.9374], ["O", "4c", 0.2364, 0.2711, 0.7146], ["O", "4c", 0.2383, 0.2971, 0.2206]], "relaxed_in": "r²SCAN+U (U = 2.3 eV on Co)", "starting_structure": "a calculated one from the Materials Project"}, "ground_state": {"method": "r²SCAN+U", "program": "dft", "energy_above_hull_meV_per_atom": 0}, "notes_on_the_results": {"notes": ["By their coarse meshes of k-points, the list's energies can be several meV off.", "Spins are opposed in all of the Co–Co pairs at 3.60 Å and in none at 5.20 Å.", "This is the lowest state found from 11 collinear starts. The list's distances and energies, per Co, are from rougher runs with fewer k-points, on the structure relaxed from parallel spins. With the full k-points, and relaxed only where that promised a gain, this state lies 11.8 meV per Co below parallel spins. Relaxing this order promised next to no gain, so its structure is the one to which the parallel start relaxed. The list leaves out further states, from −6.4 up.", "The electrons with a U may settle in several states, and this is the lowest that a search found in this cell."]}}